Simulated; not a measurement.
{"formula": "KBrF4", "space_group": "I4/mcm", "property": "band gap", "method": {"name": "HSE06, without phonons or spin–orbit coupling, but for the values that name the coupling", "program": "dft", "known_error": "In our tests on ten ionic halides to which it gave 4 to 6 eV, HSE06 was 1.1 to 2.6 eV narrower than the measured band gap."}, "notes": ["Coordinates of k are in the reciprocal axes of the conventional cell."], "caution": "The crystal's structure or ground state is in some doubt; see the notes after the results.", "structure": {"cell": {"a": 6.17, "c": 11.058}, "sites": [["K", "4a", 0, 0, 0.25], ["Br", "4d", 0, 0.5, 0], ["F", "16l", 0.1551, 0.6551, 0.1226]], "relaxed_in": "r²SCAN", "starting_structure": "a measured one from the Crystallography Open Database"}, "values": {"band_gap_eV": 5.11, "gap_type": "indirect, but nearly direct", "valence_top_at": "Γ", "conduction_bottom_at": "zone-boundary point k = (0, 0, 1)", "least_direct_gap_eV": 5.14, "least_direct_gap_at": "zone-boundary point k = (0, 0, 1)", "band_gap_with_spin_orbit_eV": 5.08}, "ground_state": {"method": "r²SCAN", "program": "dft", "energy_above_hull_meV_per_atom": 0, "band_gap_eV": 3.8, "magnetic_order": "none"}, "notes_on_the_results": {"notes": ["The gap with spin–orbit coupling is HSE06's, less the 0.03 eV that the coupling takes from the gap in r²SCAN on this structure.", "The remaining notes are on the crystal's structure and ground state.", "Learned potentials relaxed some other structures of this formula and put them higher, and DFT didn't calculate them, so one may still be lower."]}, "run_times": {"this_property": ["HSE06 single point with band energies (12 atoms, 3×3×3 k-mesh, bands at 6 k-points): 14 s on 16 vCPUs (AMD EPYC).", "r²SCAN+SOC single point with band energies (12 atoms, 75 k-points, with a search for the band edges over many further k-points): 7 s on 16 vCPUs (AMD EPYC).", "Together these used 5.6 vCPU-minutes.", "Of these, the runs added for a study of the band edges with spin–orbit coupling (methods run: r²SCAN+SOC) used 1.9 vCPU-minutes.", "A calculation may also rest on runs that weren't added for it."]}}